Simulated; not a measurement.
{"formula": "BiMg2O2(AsO4)", "space_group": "Cmcm", "property": "Raman spectrum", "method": {"name": "harmonic modes at Γ, from force constants, Born charges and Raman tensors by perturbation theory in r²SCAN, with Placzek's formula for a powder's areas at 532 nm and 300 K, off resonance", "program": "The DFT code, with our own scripts for the modes, their symmetries and their areas", "known_error": "In our tests on 40 insulators, half of 110 measured Raman lines were met within 1.4%, and nine in ten within 7%; none of those crystals had an imaginary mode at Γ."}, "notes": ["Strongest means of largest area. Widths aren't calculated, and a narrow line may stand taller.", "A mode whose frequency is imaginary or zero has no Raman strength.", "Only a few kinds of bond are examined in naming a mode's motion, so it may also stretch others.", "A negative frequency is an imaginary one.", "Wavevectors q are in the reciprocal axes of the conventional cell. After ≡ comes the shortest equivalent one.", "The vibrations are calculated without spin–orbit coupling, which can shift them with such heavy atoms.", "The remaining notes are on the crystal's structure and ground state.", "With spin–orbit coupling a gap in r²SCAN is usually too narrow, so it needn't be nearer the real one than the gap without."], "caution": "Some of these results are doubtful; see the notes after them.", "values": {"lines_allowed_by_symmetry": 30, "strongest_line_cm-1": null, "strongest_line_percent_of_area": null, "strongest_line_efficiency_1e-9_per_cm_per_sr": null, "total_efficiency_1e-9_per_cm_per_sr": null, "lines": [{"frequency_cm-1": -33, "symmetry": "B1g", "area_percent_of_strongest": null, "kinetic_energy_and_motion": "O 75%; turns AsO₄ groups"}, {"frequency_cm-1": 85, "symmetry": "B1g", "area_percent_of_strongest": null, "kinetic_energy_and_motion": "Bi 82%"}, {"frequency_cm-1": 88, "symmetry": "B3g", "area_percent_of_strongest": null, "kinetic_energy_and_motion": "O 50%, As 26%"}, {"frequency_cm-1": 145, "symmetry": "Ag", "area_percent_of_strongest": null, "kinetic_energy_and_motion": "Bi 90%"}, {"frequency_cm-1": 145, "symmetry": "B1g", "area_percent_of_strongest": null, "kinetic_energy_and_motion": "As 41%, Mg 27%, O 24%"}, {"frequency_cm-1": 146, "symmetry": "B3g", "area_percent_of_strongest": null, "kinetic_energy_and_motion": "Bi 80%, O 19%"}, {"frequency_cm-1": 153, "symmetry": "B2g", "area_percent_of_strongest": null, "kinetic_energy_and_motion": "O 56%, Mg 44%"}, {"frequency_cm-1": 168, "symmetry": "Ag", "area_percent_of_strongest": null, "kinetic_energy_and_motion": "As 53%, O 28%; shifts AsO₄ groups"}, {"frequency_cm-1": 178, "symmetry": "B3g", "area_percent_of_strongest": null, "kinetic_energy_and_motion": "O 64%, As 30%"}, {"frequency_cm-1": 253, "symmetry": "B2g", "area_percent_of_strongest": null, "kinetic_energy_and_motion": "O 91%; turns AsO₄ groups"}, {"frequency_cm-1": 259, "symmetry": "B1g", "area_percent_of_strongest": null, "kinetic_energy_and_motion": "Mg 75%, O 24%"}, {"frequency_cm-1": 284, "symmetry": "Ag", "area_percent_of_strongest": null, "kinetic_energy_and_motion": "O 60%, Mg 33%; bends AsO₄ groups"}, {"frequency_cm-1": 328, "symmetry": "B3g", "area_percent_of_strongest": null, "kinetic_energy_and_motion": "O 55%, Mg 39%"}, {"frequency_cm-1": 334, "symmetry": "Ag", "area_percent_of_strongest": null, "kinetic_energy_and_motion": "O 74%, Mg 20%; bends AsO₄ groups"}, {"frequency_cm-1": 350, "symmetry": "B1g", "area_percent_of_strongest": null, "kinetic_energy_and_motion": "O 55%, Mg 29%, As 16%"}, {"frequency_cm-1": 358, "symmetry": "B2g", "area_percent_of_strongest": null, "kinetic_energy_and_motion": "O 74%, Mg 26%; stretches Mg–O"}, {"frequency_cm-1": 386, "symmetry": "B2g", "area_percent_of_strongest": null, "kinetic_energy_and_motion": "O 89%"}, {"frequency_cm-1": 389, "symmetry": "B1g", "area_percent_of_strongest": null, "kinetic_energy_and_motion": "O 66%, Mg 34%; stretches Mg–O"}, {"frequency_cm-1": 393, "symmetry": "Ag", "area_percent_of_strongest": null, "kinetic_energy_and_motion": "Mg 70%, O 27%"}, {"frequency_cm-1": 408, "symmetry": "B3g", "area_percent_of_strongest": null, "kinetic_energy_and_motion": "Mg 48%, O 32%, As 19%"}, {"frequency_cm-1": 447, "symmetry": "Ag", "area_percent_of_strongest": null, "kinetic_energy_and_motion": "O 45%, Mg 43%"}, {"frequency_cm-1": 449, "symmetry": "B2g", "area_percent_of_strongest": null, "kinetic_energy_and_motion": "O 91%; stretches Mg–O"}, {"frequency_cm-1": 478, "symmetry": "B3g", "area_percent_of_strongest": null, "kinetic_energy_and_motion": "O 99%"}, {"frequency_cm-1": 539, "symmetry": "B1g", "area_percent_of_strongest": null, "kinetic_energy_and_motion": "O 69%, Mg 20%; bends AsO₄ groups"}, {"frequency_cm-1": 550, "symmetry": "B1g", "area_percent_of_strongest": null, "kinetic_energy_and_motion": "O 95%; stretches Mg–O"}, {"frequency_cm-1": 562, "symmetry": "Ag", "area_percent_of_strongest": null, "kinetic_energy_and_motion": "O 82%, Mg 17%; stretches Mg–O"}, {"frequency_cm-1": 804, "symmetry": "B3g", "area_percent_of_strongest": null, "kinetic_energy_and_motion": "O 81%, As 19%; stretches As–O antisymmetrically"}, {"frequency_cm-1": 866, "symmetry": "Ag", "area_percent_of_strongest": null, "kinetic_energy_and_motion": "O 89%; stretches As–O"}, {"frequency_cm-1": 926, "symmetry": "Ag", "area_percent_of_strongest": null, "kinetic_energy_and_motion": "O 93%; stretches As–O"}, {"frequency_cm-1": 934, "symmetry": "B1g", "area_percent_of_strongest": null, "kinetic_energy_and_motion": "O 82%, As 17%; stretches As–O antisymmetrically"}], "optical_modes_by_where_symmetry_allows_them": {"Raman": "9Ag + 9B1g + 5B2g + 7B3g", "infrared": "7B1u + 9B2u + 7B3u", "neither Raman nor infrared": "4Au"}, "mean_electronic_permittivity": 3.43}, "structure": {"cell": {"a": 7.895, "b": 12.276, "c": 5.4}, "sites": [["Bi", "4c", 0, 0.093, 0.25], ["Mg", "8g", 0.1951, 0.4081, 0.25], ["As", "4c", 0, 0.6982, 0.25], ["O", "8e", 0.1696, 0, 0], ["O", "8f", 0, 0.3825, 0.0051], ["O", "8g", 0.1759, 0.7729, 0.25]], "relaxed_in": "r²SCAN", "starting_structure": "a calculated one from the Materials Project"}, "ground_state": {"method": "r²SCAN", "program": "dft", "energy_above_hull_meV_per_atom": 12, "magnetic_order": "none"}, "notes_on_the_results": {"notes": ["By the unsettled areas, the line of largest area above 50 cm⁻¹, at 145 cm⁻¹ and of symmetry Ag, has an efficiency of 153 × 10⁻⁹ per cm and steradian, and 26% of the area of all the lines above 50 cm⁻¹. Together, they have 596 × 10⁻⁹ per cm and steradian.", "A spectrum might not resolve the strongest and the lines at 145.1 and 146.1 cm⁻¹. As one line, they would have an efficiency of 213 × 10⁻⁹ per cm and steradian, but only vibrations that symmetry makes equal count as one line here.", "No strongest line or area counts as a value, since the structure is unstable as calculated.", "In the vibration at 145 cm⁻¹, with the largest move of an atom taken as 0.1 Å, the first-order changes of length include −0.01 to +0.02 Å for Mg–O (1.95 to 2.06 Å long, and changing most at 1.95) and +0.03 Å for Bi–O (2.22 Å long).", "For the three strongest lines by the unsettled areas, the sites with at least 15% of the kinetic energy are: Bi (90%) in the Ag line at 145 cm⁻¹; O1 (76%) and Mg (17%) in the Ag line at 562 cm⁻¹; Bi (82%) in the B1g line at 85 cm⁻¹. An element's sites are numbered in the structure's order.", "An imaginary frequency means that in r²SCAN the crystal would distort along that vibration. Moving the atoms along the vibration at 33i cm⁻¹ would lower the space group to P2_1/m.", "The polar mode at 27 cm⁻¹ is so soft that a small error in the forces would move it far.", "Its harmonic spectrum, by frozen waves, has a mode of 59i cm⁻¹ at the zone-boundary point q = (1, 0, 0) ≡ (0, 1, 0), so the crystal may distort at 0 K, and all of this is for the undistorted structure.", "The remaining notes are on the crystal's structure and ground state.", "Without spin–orbit coupling, a wide gap in r²SCAN of an oxide of Bi is typically within about 10% of the measured edge of absorption."]}, "run_times": {"this_property": ["r²SCAN DFPT Γ-point phonons, permittivity and Born charges with their ground state (20 atoms, 48 k-points, further k-points of its own for the field's response): 60 s on 16 vCPUs (AMD EPYC).", "r²SCAN DFPT Raman tensors and χ⁽²⁾ with their ground state (20 atoms, 3×3×3 k-mesh, 36-point k-mesh for the density and further k-points of its own for the field's response): 86 s on 16 vCPUs (AMD EPYC).", "Together these used 39 vCPU-minutes."]}}